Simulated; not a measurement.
{"formula": "K3Cd16", "space_group": "P4/nnc", "property": "orbital make-up of the electronic states", "method": {"name": "r²SCAN, with Löwdin's projections of the states", "program": "our DFT code", "known_error": "In our tests on 61 crystals, our DFT code and VASP agreed within 0.05 eV on a centre and 1 point on a share nine times in ten, but another choice of orbitals often changes a share by 10 to 60% of itself, and typically moves a centre by 0.1 eV, or by 0.3 for an early metal's d and 0.7 for a metal's p."}, "notes": ["Our DFT code projects the states on free atoms' orbitals, made orthogonal by Löwdin's method, and our own script averages over energy, so counts and shares are approximate.", "A shell's centre is the mean energy of the middle 80% of its filled states, over all its element's atoms, and its marks are the means around their 10% and 90% points. Its count includes its share of the bonds, so a formally empty shell has one too.", "In our tests against measurement (in arXiv:1505.05245 and arXiv:2007.11150), r²SCAN put the d states of Zn and Cd 1.6 to 3.2 eV too high.", "Energies are from the Fermi level, and states are counted down to −17 eV. A shell may have gaps between its marks, so its centre is a mean and needn't be a level. Weight in a distant band can pull a mark far out, and the centre too.", "Densities of states are of both spins, and are converged to about 5%, except beside narrow peaks and in dips. Those at the Fermi level are averaged over about 0.1 eV, so beside a steep edge they take in its tail.", "The empty d shell of K isn't projected on, though those of Ca, Sr and Ba are. So the other atoms' figures take in part of that weight, and can read up to about a fifth higher than they would beside one of those three."], "caution": "Some of these results are doubtful; see the notes after them.", "values": {"filled_shells": {"K 3p": {"electrons_per_atom": 6.0, "centre_eV": -15.43, "lower_mark_eV": -15.6, "upper_mark_eV": -15.4}, "Cd 4d": {"electrons_per_atom": 10.0, "centre_eV": -9.23, "lower_mark_eV": -9.8, "upper_mark_eV": -8.7}}, "states_at_the_fermi_level_per_eV_per_atom": 0.36, "mean_states_per_eV_per_atom_in_ranges_from_the_fermi_level": {"−1.5 to 0 eV": 0.36, "−0.3 to 0 eV": 0.38, "0 to 0.3 eV": 0.27, "0 to 1.5 eV": 0.29}, "shares_at_the_fermi_level_percent": {"Cd 4d": 1, "the rest": 99}, "states_at_the_fermi_level_per_eV_per_atom_of_its_element": {"Cd 4d": 0.004}}, "structure": {"origin_choice": 2, "cell": {"a": 9.17, "c": 11.55}, "sites": [["K", "2a", 0.25, 0.25, 0.25], ["K", "4e", 0.25, 0.25, 0.5837], ["Cd", "16k", 0.094, 0.6108, 0.5625], ["Cd", "16k", 0.0991, 0.6059, 0.3124]], "relaxed_in": "r²SCAN", "starting_structure": "a calculated one from the Materials Project"}, "ground_state": {"method": "r²SCAN", "program": "our DFT code", "energy_above_hull_meV_per_atom": 0, "magnetic_order": "none"}, "notes_on_the_results": {"notes": ["Within 1.5 eV of the Fermi level the density of states, per eV and atom and averaged over about 0.1 eV, is highest (0.40) at −0.95 eV. Within 1.5 eV of the Fermi level it is lowest (0.24) at +0.65 eV.", "The rest of the states lies in shells that aren't named, such as most elements' outer s, or in no orbital, as between the atoms. At the Fermi level it is so large that the named shells are a poor description. Most metals' empty p shells aren't projected on, so their neighbours' counts and shares take in part of that weight."]}, "run_times": {"this_property": ["Our DFT code, r²SCAN single point with density of states (38 atoms, 48 k-points, 294-point k-mesh for the density of states): 3.8 min on 16 vCPUs (Intel Xeon)."]}}